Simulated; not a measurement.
{"formula": "Ca2NiGa7", "space_group": "P-4m2", "property": "Bader charges", "method": {"name": "r²SCAN, with Bader's analysis of the density", "program": "our DFT code", "known_error": "In our tests on over 100 crystals, our DFT code's and VASP's mean charges of an element differed by 0.01 e in the median, and by about 0.3 e at most, in perchlorates, where our DFT code's match a calculation with all the electrons."}, "notes": ["Sites are numbered by element in the order of the structure's list, and are given only where an element's atoms differ by 0.05 e or more.", "A Bader charge is not an oxidation state: in a salt it's usually smaller, and in an alloy it also counts how the atoms share the space.", "Our own script averages the atoms' charges, and gives any maximum of the density on a bond between two like atoms of a non-metal or metalloid to those atoms.", "Electrons between the atoms, as in an electride, count as an atom's unless the density has a maximum there."], "values": {"mean_charges_e": {"Ca": 1.39, "Ni": -0.46, "Ga": -0.33}, "charges_of_unlike_sites_e": {"Ga1": -0.14, "Ga2": -0.17, "Ga3": -0.18, "Ga4": -0.52, "Ga5": -0.4}, "mean_basin_volumes_Å3": {"Ca": 14.3, "Ni": 17.4, "Ga": 20.1}}, "structure": {"cell": {"a": 4.16, "c": 10.779}, "sites": [["Ca", "2g", 0, 0.5, 0.2393], ["Ni", "1a", 0, 0, 0], ["Ga", "1b", 0.5, 0.5, 0], ["Ga", "1c", 0.5, 0.5, 0.5], ["Ga", "1d", 0, 0, 0.5], ["Ga", "2g", 0, 0.5, 0.6429], ["Ga", "2g", 0, 0.5, 0.874]], "relaxed_in": "r²SCAN", "starting_structure": "a calculated one from the Alexandria database"}, "ground_state": {"method": "r²SCAN", "program": "our DFT code", "energy_above_hull_meV_per_atom": 59, "magnetic_order": "none"}, "run_times": {"this_property": ["Our DFT code, r²SCAN single point with Bader charges (10 atoms, 486 k-points): 38 s on 4 vCPUs (AMD EPYC)."]}}